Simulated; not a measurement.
{"formula": "SmAg(C2O4)(SO4)·2H2O", "space_group": "P2_1/c", "property": "effective masses", "method": {"name": "r²SCAN+rVV10 without spin–orbit coupling or phonons, as the bare bands' conductivity masses, averaged over each edge's carriers at 300 K", "program": "Our DFT code and BoltzTraP2 26.3.1"}, "notes": ["A carrier's mass is the harmonic mean over directions.", "The distance to the next band is the least at one k-point, among the states within 0.1 eV of the edge.", "Real 4f levels, which are left out, can lie within the gap, and then take the place of a band edge.", "Values are capped at 50 mₑ. A heavier mass is only rough, and the interpolation's noise can make it far too light.", "Coordinates of k are in the reciprocal axes of the conventional cell.", "The remaining notes are on the crystal's structure and ground state.", "Sm is calculated as trivalent, with its 4f electrons held in the core, so their moment and levels are left out. Its PAW file is pslibrary's, regenerated with an added f projector that was set by agreement with VASP.", "Sm's empty 4f level may really lie below the conduction band, and narrow the gap.", "r²SCAN+rVV10 puts Cu's and Ag's filled d levels too high, so such a compound's gap is typically 0.8 to 1.5 eV too narrow, and can close."], "caution": "Some of these results are doubtful; see the notes after them.", "structure": {"cell": {"a": 6.584, "b": 13.668, "c": 8.857, "beta": 97.08}, "sites": [["Ag", "4e", 0.2113, 0.2445, 0.2787], ["Sm", "4e", 0.2744, 0.5866, 0.7193], ["H", "4e", 0.0908, 0.0611, 0.4087], ["H", "4e", 0.1747, 0.1023, 0.0436], ["H", "4e", 0.2806, 0.0303, 0.5274], ["H", "4e", 0.4094, 0.1, 0.0939], ["C", "4e", 0.1448, 0.7362, 0.9793], ["C", "4e", 0.3752, 0.7204, 0.0242], ["S", "4e", 0.2292, 0.5336, 0.3078], ["O", "4e", 0.055, 0.703, 0.5534], ["O", "4e", 0.0643, 0.6871, 0.8676], ["O", "4e", 0.0697, 0.0337, 0.8506], ["O", "4e", 0.1371, 0.6106, 0.2075], ["O", "4e", 0.2106, 0.0187, 0.4255], ["O", "4e", 0.2764, 0.0931, 0.1324], ["O", "4e", 0.3408, 0.5759, 0.4493], ["O", "4e", 0.3796, 0.024, 0.7315], ["O", "4e", 0.4562, 0.7311, 0.6379], ["O", "4e", 0.4648, 0.6636, 0.945]], "relaxed_in": "r²SCAN+rVV10", "starting_structure": "a calculated one from the Materials Project"}, "values": {"electron_mass_mₑ": 4.6, "electron_masses_by_direction_mₑ": {"at 2° from the normal to the ab plane": 1.8, "at 2° from a": 11, "along b": "over 50"}, "electron_density_of_states_mass_mₑ": 7.7, "effective_density_of_conduction_states_at_300_K_per_cm3": 5.4e+20, "conduction_bottom_at": "zone-boundary point k = (0.5, 0, 0)", "distance_to_the_next_conduction_band_eV": 0.0, "hole_mass_mₑ": 3.0, "hole_masses_by_direction_mₑ": {"at 12° from [101]": 1.6, "at 5° from [10−1]": 3.0, "along b": 32}, "hole_density_of_states_mass_mₑ": 3.8, "effective_density_of_valence_states_at_300_K_per_cm3": 1.9e+20, "valence_top_at": "zone-boundary point k = (0.5, 0, 0)", "distance_to_the_next_valence_band_eV": 0.0}, "ground_state": {"method": "r²SCAN+rVV10", "program": "our DFT code", "energy_above_hull_meV_per_atom": 39, "magnetic_order_without_4f_moments": "none"}, "notes_on_the_results": {"notes": ["Electrons, whose edge lies at the zone-boundary point k = (0.5, 0, 0): 1.80 mₑ at 2° from the normal to the ab plane, 11.4 at 2° from a and 200 along b, with a harmonic mean of 4.62. Their density-of-states mass, with all bands and valleys, is 7.74 mₑ. Two bands meet at the edge, to within 5 meV."], "on_the_method": {"known_error": "We have no test on bands as narrow as its electrons', whose masses depend strongly on the functional, and whose real carriers often hop as small polarons."}}, "run_times": {"this_property": ["Our DFT code, r²SCAN+rVV10 single point with band energies, 6 runs (76 atoms, 12 k-points): from 14 s (bands at 1 k-point) to 2.6 min (bands at 320 k-points) on 16 vCPUs (AMD EPYC), summing to 8.9 min.", "BoltzTraP2, band interpolation and Boltzmann transport (76 atoms, 8 bands, 402 irreducible k-points): 3 s on 4 vCPUs (AMD EPYC).", "Together these used 2.4 vCPU-hours."]}}